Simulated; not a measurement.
{"formula": "Tl2OsBr2Cl4", "space_group": "C2/m", "property": "Bader charges", "method": {"name": "r²SCAN+rVV10, with Bader's analysis of the density", "program": "our DFT code", "known_error": "In our tests on over 100 crystals, our DFT code's and VASP's mean charges of an element differed by 0.01 e in the median, and by about 0.3 e at most, in perchlorates, where our DFT code's match a calculation with all the electrons."}, "notes": ["Sites are numbered by element in the order of the structure's list, and are given only where an element's atoms differ by 0.05 e or more.", "A Bader charge is not an oxidation state: in a salt it's usually smaller, and in an alloy it also counts how the atoms share the space.", "Our own script averages the atoms' charges, and gives any maximum of the density on a bond between two like atoms of a non-metal or metalloid to those atoms.", "The values leave out spin–orbit coupling.", "The remaining notes are on the crystal's structure and ground state.", "Without a U, the gap in r²SCAN+rVV10 of a compound with moments on an open d shell can be several times too narrow.", "The magnetic orders were compared without spin–orbit coupling, which is strong on Os, and can change which is lowest.", "r²SCAN+rVV10 can choose the wrong magnetic order, or give one to a crystal that really has none."], "values": {"mean_charges_e": {"Tl": 0.76, "Os": 1.39, "Br": -0.43, "Cl": -0.52}, "charges_of_unlike_sites_e": {"Cl1": -0.49, "Cl2": -0.54}, "mean_basin_volumes_Å3": {"Tl": 29.4, "Os": 14.1, "Br": 30.4, "Cl": 26.7}}, "structure": {"cell": {"a": 10.057, "b": 10.277, "c": 6.854, "beta": 137.26}, "sites": [["Tl", "4h", 0, 0.2472, 0.5], ["Os", "2a", 0, 0, 0], ["Br", "4g", 0, 0.243, 0], ["Cl", "4i", 0.2227, 0, 0.4919], ["Cl", "4i", 0.2586, 0, 0.0511]], "relaxed_in": "r²SCAN+rVV10", "starting_structure": "a calculated one from the Alexandria database"}, "ground_state": {"method": "r²SCAN+rVV10", "program": "our DFT code", "energy_above_hull_meV_per_atom": 3, "magnetic_order": "antiferromagnetic"}, "run_times": {"this_property": ["Our DFT code, r²SCAN+rVV10 single point with Bader charges (18 atoms, 192 k-points, spin-polarised): 2.8 min on 16 vCPUs (Intel Xeon)."]}}